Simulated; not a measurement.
{"formula": "In", "space_group": "I4/mmm", "property": "dilute substitutional solute", "of": {"solute": "Al"}, "method": {"name": "r²SCAN supercell, relaxed in a fixed cell and corrected for its strain", "program": "dft", "known_error": "In pure non-magnetic metals, plain r²SCAN missed 22 measured heats of solution by 0.13 eV on average and up to 0.5, 32 changes of volume by 0.6 Å³ and up to 3.8, with transition metals' the worst, and 18 bindings with a vacancy by 0.07 eV and up to 0.2, and all three heats at saturation were 0.3 to 0.7 eV too high."}, "notes": ["One atom of Al took the place of one of In in a supercell of 48 atoms that repeats every 9.3 Å, and the atoms were relaxed in the fixed cell.", "No site between the atoms was calculated. Each relaxation kept its starting symmetry, so a lower form with less would have been missed. Zero-point motion and the entropy of vibrations are left out."], "values": {"replaces": "In", "heat_of_solution_from_its_element_eV": 0.59, "heat_of_solution_at_saturation_eV": 0.59, "change_of_volume_Å3_per_solute_atom": -8.6, "strongest_binding_with_a_neighbouring_vacancy_eV": null}, "structure": {"cell": {"a": 3.286, "c": 4.872}, "sites": [["In", "2a", 0, 0, 0]], "relaxed_in": "r²SCAN", "starting_structure": "a measured one from the Crystallography Open Database"}, "ground_state": {"method": "r²SCAN", "program": "dft", "energy_above_hull_meV_per_atom": 0, "magnetic_order": "none"}, "notes_on_the_results": {"notes": ["With a vacancy of In at 3.37 Å, a check fails. Of the 24 atoms over 5.7 Å away, it moves 5 by more than the 0.5 Å that is allowed. The largest such move is In's 1.24 Å, so the supercell may be too small for it, or the crystal unstable. So any figure below for the binding energy is only as calculated, and doesn't count as a value.", "Its heat of solution is 0.59 eV, counted from fcc Al (space group Fm-3m). None of the compounds of Al that were calculated would form first, so the heat at saturation is the same. The higher that is, the less dissolves.", "Relaxing moves the nearest atoms: 12 In by 0.09 Å inwards on average. By the cell's stress and the host's bulk modulus, each atom of Al would shrink the crystal by 8.6 Å³, or 33% of a mean atom's volume. No moment was put on the solute.", "Its binding energy with a vacancy of In at 3.29 Å is −0.01 eV, which is too little to tell from none. There the Al moves 0.08 Å away from the empty site. With other neighbours it is −0.08 eV for In at 3.37 Å. Each is counted from the solute and the vacancy in cells of their own, with every cell corrected for its strain."]}, "run_times": {"this_property": ["Choice of a supercell: 3 s on 16 vCPUs (Intel Xeon).", "r²SCAN single point, 3 runs (1 atom, 6,144 k-points): 31 to 36 s each on 4 vCPUs (AMD EPYC), summing to 1.7 min.", "r²SCAN single point, 5 runs (128 k-points): from 45 s to 2.9 min (both of those: 47 atoms) on 16 vCPUs (AMD EPYC), summing to 9.0 min.", "r²SCAN relaxation in a fixed cell, 8 runs (18 k-points): from 23 s (48 atoms, 4 steps) to 2.8 min (47 atoms, 19 steps) on 16 vCPUs (AMD EPYC), summing to 9.2 min.", "Together these used 5.0 vCPU-hours.", "Its runs, timed or not, include those on the perfect crystal, but not any shared ones behind its elements' energies and its competing phases."]}}